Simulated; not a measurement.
{"formula": "Sc6Zn3Al", "space_group": "P2_1/m", "property": "orbital make-up of the electronic states", "method": {"name": "r²SCAN, with Löwdin's projections of the states", "program": "our DFT code", "known_error": "In our tests on 61 crystals, our DFT code and VASP agreed within 0.05 eV on a centre and 1 point on a share nine times in ten, but another choice of orbitals often changes a share by 10 to 60% of itself, and typically moves a centre by 0.1 eV, or by 0.3 for an early metal's d and 0.7 for a metal's p."}, "notes": ["Our DFT code projects the states on free atoms' orbitals, made orthogonal by Löwdin's method, and our own script averages over energy, so counts and shares are approximate.", "A shell's centre is the mean energy of the middle 80% of its filled states, over all its element's atoms, and its marks are the means around their 10% and 90% points. Its count includes its share of the bonds, so a formally empty shell has one too.", "In our tests against measurement (in arXiv:1505.05245 and arXiv:2007.11150), r²SCAN put the d states of Zn and Cd 1.6 to 3.2 eV too high.", "Energies are from the Fermi level, and states are counted down to −17 eV. A shell may have gaps between its marks, so its centre is a mean and needn't be a level. Weight in a distant band can pull a mark far out, and the centre too.", "Densities of states are of both spins, and are converged to about 5%, except beside narrow peaks and in dips. Those at the Fermi level are averaged over about 0.1 eV, so beside a steep edge they take in its tail.", "The rest of the states lies in shells that aren't named, such as most elements' outer s, or in no orbital, as between the atoms. Most metals' empty p shells aren't projected on, so their neighbours' counts and shares take in part of that weight.", "The d shell of Sc is wide enough to take in part of the neighbours' states, so its weight in the filled states and at the Fermi level can be too high."], "structure": {"cell": {"a": 8.471, "b": 4.708, "c": 10.407, "beta": 106.41}, "sites": [["Sc", "2e", 0.0337, 0.25, 0.4063], ["Sc", "2e", 0.249, 0.25, 0.9993], ["Sc", "2e", 0.3723, 0.25, 0.3263], ["Sc", "2e", 0.3854, 0.25, 0.6135], ["Sc", "2e", 0.6688, 0.25, 0.1888], ["Sc", "2e", 0.8526, 0.25, 0.8228], ["Zn", "2e", 0.1197, 0.25, 0.7186], ["Zn", "2e", 0.7257, 0.25, 0.5299], ["Zn", "2e", 0.9718, 0.25, 0.1208], ["Al", "2e", 0.546, 0.25, 0.8903]], "relaxed_in": "r²SCAN", "starting_structure": "a calculated one from the Alexandria database"}, "values": {"filled_shells": {"Sc 3d": {"electrons_per_atom": 2.0, "centre_eV": -1.36, "lower_mark_eV": -4.1, "upper_mark_eV": -0.2}, "Zn 3d": {"electrons_per_atom": 9.9, "centre_eV": -7.19, "lower_mark_eV": -7.4, "upper_mark_eV": -6.9}, "Al 3p": {"electrons_per_atom": 2.8, "centre_eV": -2.04, "lower_mark_eV": -4.4, "upper_mark_eV": -0.7}}, "states_at_the_fermi_level_per_eV_per_atom": 0.74, "mean_states_per_eV_per_atom_in_ranges_from_the_fermi_level": {"−1.5 to 0 eV": 0.76, "−0.3 to 0 eV": 0.59, "0 to 0.3 eV": 1.1, "0 to 1.5 eV": 0.97}, "shares_at_the_fermi_level_percent": {"Sc 3d": 83, "Al 3p": 2, "Zn 3d": 1, "the rest": 14}, "states_at_the_fermi_level_per_eV_per_atom_of_its_element": {"Sc 3d": 1.03, "Zn 3d": 0.02, "Al 3p": 0.15}}, "ground_state": {"method": "r²SCAN", "program": "our DFT code", "energy_above_hull_meV_per_atom": 54, "magnetic_order": "none"}, "notes_on_the_results": {"notes": ["Within 1.5 eV of the Fermi level the density of states, per eV and atom and averaged over about 0.1 eV, is highest (1.29) at +0.25 eV. Within 1.5 eV of the Fermi level it is lowest (0.53) at −0.20 eV."]}, "run_times": {"this_property": ["Our DFT code, r²SCAN single point with density of states (20 atoms, 160 k-points, 784-point k-mesh for the density of states): 3.7 min on 16 vCPUs (Intel Xeon)."]}}